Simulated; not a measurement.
{"formula": "SmCrB4", "space_group": "Pbam", "property": "electric field gradients and quadrupole couplings", "method": {"name": "r²SCAN", "program": "our DFT code", "known_error": "In our tests on 74 crystals, none a known magnet or with a U, 83 quadrupole couplings lay typically 10% from the measured ones, but small ones can be far off, and in four salts with nearly degenerate d orbitals Fe's Mössbauer splittings were mostly 1.6 to 3 times too large."}, "notes": ["The gradients are for atoms at rest. Vzz is the tensor's principal value of largest size. A coupling is the size of eQVzz/h, for the isotope's tabulated quadrupole moment Q (Stone, IAEA, INDC(NDS)-0833, 2021). A site's number counts its element's sites in the structure's order.", "The gradients are those of the magnetic state, whose order, uneven filling of the orbitals or slight distortion can give a site a gradient or an asymmetry that the structure's symmetry forbids. Where it makes a site's atoms differ, the largest is given. An NQR line leaves out the hyperfine field of that order, which would split it.", "In our tests on five metals of lanthanides with 4f in the core, each relaxed in both codes, our DFT code's and VASP's gradients at atoms other than the lanthanide and Pt differed by up to a quarter, and small ones and their asymmetries by more.", "Any hyperfine field from the 4f moments of Sm is left out.", "The remaining notes are on the crystal's structure and ground state.", "Sm is calculated as trivalent, with its 4f electrons held in the core, so their moment and levels are left out. Its PAW file is pslibrary's, regenerated with an added f projector that was set by agreement with VASP.", "r²SCAN can give a metal moments that are too large, or that the real one lacks, and can choose the wrong order."], "caution": "Some of these results are doubtful; see the notes after them.", "structure": {"cell": {"a": 6.007, "b": 11.62, "c": 3.521}, "sites": [["Sm", "4g", 0.1228, 0.1515, 0], ["Cr", "4g", 0.1252, 0.4176, 0], ["B", "4h", 0.0254, 0.6894, 0.5], ["B", "4h", 0.112, 0.5457, 0.5], ["B", "4h", 0.14, 0.9675, 0.5], ["B", "4h", 0.2206, 0.8163, 0.5]], "relaxed_in": "r²SCAN", "starting_structure": "a calculated one from the Materials Project"}, "values": {"sites": {"Sm": {"Vzz_1e21_V_per_m2": null}, "Cr": {"Vzz_1e21_V_per_m2": 2.53, "asymmetry": 0.45, "isotope": "53Cr", "quadrupole_coupling_size_MHz": 9.18, "highest_NQR_line_MHz": 4.74}, "B1": {"Vzz_1e21_V_per_m2": 0.52, "asymmetry": 0.81, "Vzz_axis": "along c", "isotope": "11B", "quadrupole_coupling_size_MHz": 0.512, "highest_NQR_line_MHz": 0.283}, "B2": {"Vzz_1e21_V_per_m2": 0.7, "asymmetry": 0.22, "Vzz_axis": "along c", "isotope": "11B", "quadrupole_coupling_size_MHz": 0.688, "highest_NQR_line_MHz": 0.347}, "B3": {"Vzz_1e21_V_per_m2": 0.57, "asymmetry": 0.69, "Vzz_axis": "along c", "isotope": "11B", "quadrupole_coupling_size_MHz": 0.561, "highest_NQR_line_MHz": 0.302}, "B4": {"Vzz_1e21_V_per_m2": -0.26, "asymmetry": 0.31, "Vzz_axis": "towards a neighbouring B", "isotope": "11B", "quadrupole_coupling_size_MHz": 0.25, "highest_NQR_line_MHz": 0.127}}}, "ground_state": {"method": "r²SCAN", "program": "our DFT code", "energy_above_hull_meV_per_atom": 0, "magnetic_order_without_4f_moments": "antiferromagnetic"}, "notes_on_the_results": {"notes": ["In 10²¹ V/m², Vzz comes out as −4.26 (asymmetry 0.88) at Sm. That isn't given as a value, since the 4f electrons are frozen as a round shell, which leaves out their own gradient.", "By Löwdin's projections, B1's p orbital along the axis of Vzz holds 0.86 electrons, and the two across it 0.85 each on average; B2's p orbital along the axis of Vzz holds 0.89 electrons, and the two across it 0.87 each on average; B3's p orbital along the axis of Vzz holds 0.86 electrons, and the two across it 0.85 each on average. These counts move charge from anions to cations, so they compare only between sites with like neighbours, and to about 0.03 electron. In our tests an imbalance of under 0.2 electron followed the gradient poorly.", "At Cr, a coarser mesh of k-points may change the gradient by up to a quarter, or by 0.04 × 10²¹ V/m² where it is small.", "Where the asymmetry is near 1, Vzz's sign and axis say little."]}, "run_times": {"this_property": ["Our DFT code, r²SCAN single point with electric field gradients, 2 runs (24 atoms, spin-polarised): 82 s (360 k-points) and 2.3 min (728 k-points) on 16 vCPUs (AMD EPYC).", "Our DFT code, r²SCAN single point (24 atoms, 360 k-points, spin-polarised): 97 s on 16 vCPUs (AMD EPYC).", "Together these used 85 vCPU-minutes."]}}